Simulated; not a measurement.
{"formula": "RbUBS4", "space_group": "P2_1/m", "property": "refractive index and optical absorption", "method": {"name": "r²SCAN by independent particles, moved to HSE06's gap, without excitons, local fields, phonons or spin–orbit coupling", "program": "dft", "known_error": "We have no test on magnets, and in our tests on 54 other crystals with direct gaps over 1.2 eV, it missed the refractive index measured below the gap by 3% on average."}, "notes": ["Spin–orbit coupling, which is left out, splits a partly filled f shell, and may change the gap and this spectrum markedly.", "The onsets share the error of HSE06's gap. We have no test on such magnets, and in our tests on four magnetic dioxides of actinides HSE06 missed the measured gap by 0.3 eV on average.", "Coordinates of k are in the reciprocal axes of the conventional cell.", "The remaining notes are on the crystal's structure and ground state.", "A partly filled 5f shell has several states in r²SCAN, and a calculation can end in one that is up to 0.1 eV per atom above the lowest, with another gap and another ranking of the magnetic orders.", "The ground state's moments on uranium are the spins alone, without the orbital moments that spin–orbit coupling brings. The real moments on uranium, and their order, may be quite different, or they may vanish.", "r²SCAN puts the filled 5f levels of uranium too high and the empty ones too low, so the real gap may be much wider than r²SCAN's.", "r²SCAN can choose the wrong magnetic order, or give one to a crystal that really has none."], "caution": "The crystal's structure or ground state is in some doubt; see the notes after the results.", "structure": {"cell": {"a": 6.056, "b": 6.359, "c": 9.057, "beta": 109.59}, "sites": [["Rb", "2e", 0.2106, 0.25, 0.4371], ["U", "2e", 0.6901, 0.25, 0.948], ["B", "2e", 0.1287, 0.25, 0.83], ["S", "2e", 0.1624, 0.25, 0.0534], ["S", "2e", 0.8072, 0.25, 0.6902], ["S", "4f", 0.2944, 0.0067, 0.7928]], "relaxed_in": "r²SCAN", "starting_structure": "a calculated one from the Alexandria database"}, "values": {"refractive_index_at_long_wavelengths": 2.3, "electronic_permittivity": 5.27, "refractive_index_at_589_nm": 2.52, "refractive_index_at_589_nm_by_polarisation": {"nearly perpendicular to the ab plane": 2.3, "along b": 2.61, "at 5° from a": 2.64}, "birefringence_at_long_wavelengths": 0.196, "birefringence_at_589_nm": 0.334, "abbe_number": null, "onset_of_direct_absorption_at_1_per_μm_eV": 2.15, "onset_above_band_gap_eV": 0.06, "onset_of_direct_absorption_at_10_per_μm_eV": 3.36, "direct_absorption_at_589_nm_per_μm": 0.53, "efficiency_of_an_ideal_solar_cell_0.5_μm_thick_by_direct_absorption_percent": 18.3}, "ground_state": {"method": "r²SCAN", "program": "dft", "energy_above_hull_meV_per_atom": 0, "magnetic_order": "ferromagnetic", "kind_of_order_is_decided_in_this_method": false}, "notes_on_the_results": {"notes": ["Every transition is moved up by 1.42 eV, which makes the least direct gap 2.09 eV, as in HSE06. That is also its band gap, to within 0.02 eV.", "The transition across r²SCAN's least direct gap, at the zone-boundary point k = (0, 0, 0.5), is weak: its Kane energy 2|p|²/m is 0.01 eV, as a mean over polarisations. The first transition at that point whose mean Kane energy is 1 eV or more lies 1.86 eV higher.", "Some polarisation reaches 1 per μm at 2.10 eV, and at 2.33 eV all of them do, a spread of 0.23 eV. The first polarisation lies along b and the last at 17° from c, 90° apart. In between, the strongest absorption falls back to 1.3 per μm, at 2.13 eV.", "Up to 9 eV, the mean ε₂, smoothed by 0.1 eV, has peaks of 1.1 at 2.5 eV and 3.9 at 4.7 eV.", "Light of 589 nm lies above the direct gap, so the index there is the real part of a complex one, which we haven't tested and which can change fast with the wavelength. The mean index doesn't rise from 656 nm to 486, where it is 2.43 and 2.40, so it has no Abbe number.", "Sunlight (AM1.5G) offers 12.8 mA/cm² above the band gap of 2.08 eV, of which a film 500 nm thick on a mirror, with no reflection at its front, absorbs 11.1. With only the radiative loss of a perfect absorber with that gap, a film's efficiency would be 18.3%. That is as uncertain as the absorption near the edge.", "The shift exceeds the gap that it corrects, so the strength of the absorption near the edge is uncertain. Where that absorption is strong, the index is uncertain too, even at long wavelengths. In a magnet one shift for all transitions is crude, and those within an ion's own shell, which colour many such crystals, are missing. Local fields, which are strong in a molecule or a molecular ion, would lower the index most along its bonds, and can halve the birefringence. With uranium, spin–orbit coupling could lower the edge by anything from almost nothing to about 1.2 eV, and no value from this spectrum is corrected for that. If p, d or f levels of uranium form a band edge, spin–orbit coupling mixes them, which can brighten a weak or forbidden transition, though not one that parity forbids, and can shrink the spread between polarisations. r²SCAN misplaces the f levels of uranium, so the transitions from or to them are unreliable.", "The remaining notes are on the crystal's structure and ground state.", "The magnetic order is undecided, since the lowest states are too close to rank with confidence."]}, "run_times": {"this_property": ["HSE06 single point with band energies, 2 runs (14 atoms, 24 k-points, bands at 5 k-points, spin-polarised): 3.8 to 6.6 min each on 16 vCPUs (Intel Xeon).", "PBEsol+U single point, 2 runs (14 atoms, 12 k-points, spin-polarised): 11 to 21 s each on 4 vCPUs (Intel Xeon).", "PBEsol+U search for the lowest filling of the orbitals (14 atoms, 12 k-points, spin-polarised, light settings): 63 s on 4 vCPUs (Intel Xeon).", "r²SCAN single point with independent-particle optics, 2 runs (14 atoms, 120 k-points, spin-polarised): 37 s (1 k-point for the optics, 45 empty bands) and 6.6 min (85 empty bands, k·p interpolation between the k-points) on 16 vCPUs (Intel Xeon).", "Together these used 4.8 vCPU-hours."]}}